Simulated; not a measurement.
{"formula": "SrAg2CoF8", "space_group": "P1", "property": "surface energy and band edges", "of": {"face": "(0 1 0)", "terminations": ["F, with Ag at 0.33 Å, F at 0.67 Å, F at 1.20 Å and Sr at 1.66 Å beneath it as cut", "F, with Ag at 0.44 Å, F at 0.86 Å and F at 1.57 Å beneath it as cut"]}, "method": {"name": "r²SCAN+U (U = 2.3 eV on Co) on a slab", "program": "dft"}, "notes": ["The slab's two sides differ, so its energy and stress are their means, and any pair of numbers is in the order of the terminations.", "The slab is bare and stoichiometric. A learned potential (PET-OMat) chose its cut and starting positions, from which r²SCAN+U relaxed it, with its middle held.", "The remaining notes are on the crystal's structure and ground state.", "r²SCAN+U can choose the wrong magnetic order, or give one to a crystal that really has none.", "With a U, an order of the d orbitals can distort a crystal far more than it really does."], "caution": "Some of these results are doubtful; see the notes after them.", "values": {"mean_surface_energy_J_per_m2": null, "ionisation_energy_eV": null, "electron_affinity_eV": null}, "structure": {"cell": {"a": 5.409, "b": 5.443, "c": 6.482, "alpha": 110.43, "beta": 110.88, "gamma": 91.14}, "sites": [["Ag", "1a", 0, 0, 0], ["Ag", "1a", 0.2626, 0.7435, 0.5004], ["Sr", "1a", 0.5298, 0.4799, 0.0011], ["Co", "1a", 0.7592, 0.2446, 0.5005], ["F", "1a", 0.0933, 0.2242, 0.7144], ["F", "1a", 0.1961, 0.6767, 0.1563], ["F", "1a", 0.3221, 0.8098, 0.8432], ["F", "1a", 0.4332, 0.2735, 0.2784], ["F", "1a", 0.5972, 0.0835, 0.6664], ["F", "1a", 0.7229, 0.5708, 0.719], ["F", "1a", 0.7857, 0.9123, 0.2866], ["F", "1a", 0.9239, 0.4122, 0.3414]], "relaxed_in": "r²SCAN+U (U = 2.3 eV on Co)", "starting_structure": "a calculated one from the Alexandria database", "slab": {"atoms": 72, "thickness_A": 30.2, "surface_cell": {"a": 5.41, "b": 6.48, "gamma": 110.9}}}, "ground_state": {"method": "r²SCAN+U", "program": "dft", "energy_above_hull_meV_per_atom": 26, "magnetic_order": "antiferromagnetic", "kind_of_order_is_decided_in_this_method": false}, "notes_on_the_results": {"notes": ["The slab, or the cell that it's set against, may not have kept the crystal's state of spins and orbitals, since the slab has under a quarter of that cell's gap. So its figures are unreliable, and none is given as a value.", "The cut breaks 12.2 Ag–F (2.22 to 2.44 Å) and 3.1 Sr–F (2.43 Å) bonds per nm², besides 6.1 Ag–F (2.80 to 2.84 Å) contacts, for the two new faces together.", "In the slab's middle, the orbitals that have a U started from the crystal's own filling. Near its faces they went on from a thinner slab's, which had started from that too. The free atoms were slightly shaken. Some or all of the outer Co ions ended in another filling than the crystal's. The outer ions' other fillings weren't searched, and one may lie lower.", "The remaining notes are on the crystal's structure and ground state.", "The crystal's structure is within 0.1 Å of space group C2.", "The crystal's relaxation began in space group I-4 with 12 atoms in the primitive cell, and didn't keep that symmetry.", "The magnetic order is undecided, since the states that were compared may fill their orbitals differently.", "Against the structure on which the magnetic orders were first compared, the lowest one's relaxation strains the crystal by up to 5.5% and shifts atoms by up to 1.09 Å.", "The crystal has moments on Ag, which has no U, and in our tests on such compounds the gap in r²SCAN+U was typically a third of HSE06's."], "on_the_method": {"known_error": "None applies, since it gives no value."}}, "run_times": {"this_property": ["The learned potential PET-OMat, first guess at the structure, which DFT may not use (24 atoms): 5 s on 4 vCPUs (AMD EPYC).", "The learned potential PET-OMat, screening and relaxations of candidate slabs, 3 runs (at most 96 atoms): from 2.5 min (1 face) to 6.4 min (13 faces) on 16 vCPUs, summing to 12 min.", "r²SCAN+U single point, 21 runs (spin-polarised): from 46 s (24 atoms, 105 k-points) to 52 min (144 atoms, 10 k-points, cell with vacuum) on 16 vCPUs, summing to 4.2 h.", "r²SCAN+U single point, 4 runs (spin-polarised, cell with vacuum): from 16 min (120 atoms, 54 k-points) to 62 min (144 atoms, 36 k-points) on 32 vCPUs (Intel Xeon), summing to 2.4 h.", "r²SCAN+U relaxation in a fixed cell, 15 runs (spin-polarised): from 2.6 min (24 atoms, 110 k-points, 6 steps) to 38 min (144 atoms, 8 k-points, cell with vacuum, 9 steps) on 16 vCPUs (Intel Xeon), summing to 3.6 h.", "r²SCAN+U relaxation in a fixed cell, 2 runs (spin-polarised, cell with vacuum): 26 min (120 atoms, 24 k-points, 8 steps) and 68 min (144 atoms, 18 k-points, 17 steps) on 32 vCPUs (Intel Xeon).", "r²SCAN+U single point with band energies, 4 runs (spin-polarised): from 13 s (24 atoms, 24 k-points, bands at 1 k-point) to 24 min (144 atoms, 10 k-points, bands at 17 k-points, cell with vacuum) on 16 vCPUs (Intel Xeon), summing to 45 min.", "r²SCAN+U single point with band energies, 2 runs (bands at 17 k-points, spin-polarised, cell with vacuum): 21 min (120 atoms, 54 k-points) and 25 min (144 atoms, 36 k-points) on 32 vCPUs (Intel Xeon).", "HSE06 single point with band energies (24 atoms, 24 k-points, bands at 1 k-point, spin-polarised): 1.8 min on 16 vCPUs (Intel Xeon).", "HSE06 single point, with its SCF unconverged (48 atoms, 16 k-points, spin-polarised, cell with vacuum): 23 min on 16 vCPUs (Intel Xeon).", "HSE06 single point, with its SCF unconverged (72 atoms, 8 k-points, spin-polarised, cell with vacuum): 34 min on 32 vCPUs (Intel Xeon).", "HSE06 single point, unfinished (48 atoms, 16 k-points, spin-polarised, cell with vacuum): 20 h on 16 vCPUs (Intel Xeon).", "HSE06 single point, unfinished (72 atoms, 8 k-points, spin-polarised, cell with vacuum): 7.5 h on 32 vCPUs (Intel Xeon).", "r²SCAN+U single point, out of memory (144 atoms, 48 k-points, spin-polarised, cell with vacuum): 77 s on 32 vCPUs (Intel Xeon).", "Together these used 878 vCPU-hours.", "These runs were for 5 cuts of its faces together."]}}